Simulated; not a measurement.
{"formula": "YBO2Se", "space_group": "Cmc2_1", "property": "point defect", "of": {"defect": "Mg on Y's site"}, "method": {"name": "r²SCAN supercell at one k-point, searched from several starting structures in PBEsol, corrected for its size, and set against HSE06's band edges", "program": "VASP 6.6.1, with our DFT code for the band edges and the permittivity, and pydefect 0.10.1 for the correction", "known_error": "Twenty-four acceptors' levels were 0.26 eV from measured ones on average, and mostly too deep, and localised holes were up to 0.8 eV too deep; formation energies were 0.5 eV off for Schottky and Frenkel pairs, nearly all in halides, and a like calculation of neutral oxygen vacancies was 0.8 eV off."}, "notes": ["Charges from +1 to −1 were calculated, in a supercell of 50 atoms whose images lie 9.7 Å apart. There, at one mean-value k-point, away from Γ, VASP relaxed ten defect structures with PBEsol, and then, with r²SCAN, the best at each charge that the defect held. A relaxation stops, often at its first step in the second functional, once it is predicted to gain under 4 meV more in the first or 8 meV in the second, and that gain is counted. One that runs out of steps may have up to 50 meV left. The size correction (after Kumagai and Oba) uses a static permittivity of 6.2 to 11.4 by axis.", "The remaining notes are on the crystal's structure and ground state.", "The gap in r²SCAN is typically 20 to 30% too narrow, by our tests."], "caution": "Some of these results are doubtful; see the notes after them.", "structure": {"cell": {"a": 5.635, "b": 16.49, "c": 4.18}, "sites": [["Y", "4a", 0, 0.1805, 0], ["B", "4a", 0, 0.0403, 0.4118], ["O", "4a", 0, 0.0315, 0.0808], ["O", "4a", 0, 0.116, 0.5155], ["Se", "4a", 0, 0.31, 0.5076]], "relaxed_in": "r²SCAN", "starting_structure": "a calculated one from the Open Quantum Materials Database"}, "values": {"host_band_gap_eV": 3.28, "stable_charges": [0, -1], "further_charges_may_be_stable": true, "transition_levels": [{"charges": "0/-1", "above_valence_band_eV": 0.91, "below_conduction_band_eV": 2.37, "kind": "hole localised at the defect"}], "formation_energy_with_fermi_level_at_valence_band_top_eV": {"0": 1.89, "-1": 2.8}, "formation_energy_with_fermi_level_in_mid_gap_eV": 1.16, "growth_for_these_energies": {"favours_the_defect": "most", "chemical_potentials_from_elements_at_0_K_eV": {"Mg": -3.56, "Y": -5.5}, "in_equilibrium_with": ["elemental Se", "solid Y₂Se₃ from the Materials Project", "solid YMgB₅O₁₀ from OQMD"]}, "unpaired_electrons": {"0": 1, "-1": 0}, "capture_of_a_carrier": {"charge_before": 0, "captures": "electron", "zero_phonon_line_eV": 2.37, "relaxation_energy_eV": 0.68, "mean_phonon_energy_meV": 32, "huang_rhys_factor": 20.9, "classical_barrier_to_nonradiative_capture_eV": 1.06, "emission_peak_if_radiative_eV": 1.69, "emission_width_at_300_K_eV": 0.47}}, "ground_state": {"method": "r²SCAN", "program": "our DFT code", "energy_above_hull_meV_per_atom": 0, "magnetic_order": "none"}, "notes_on_the_results": {"notes": ["Aligned by the mean electrostatic potential, HSE06's valence-band top lies 0.30 eV below r²SCAN's, and its conduction-band bottom 0.21 eV above r²SCAN's, whose gap is 2.78 eV with the supercell's settings. Unless it is said below, a deep level stays put while those edges move, so its depth changes by that edge's shift.", "At the level (0/−1) the hole is localised on a single Se (one with 3 Y neighbours). Its energy is taken from the orbital that it empties, in the distorted cell with that orbital filled, since r²SCAN would spread it out, and moves with the valence-band top from r²SCAN to HSE06. It isn't known whether the defect can turn positive, since no starting structure put a second hole into the first one's distortion.", "At a charge of −1, it has 3 O at 2.06 to 2.48 Å and 3 Se at 2.77 to 2.94 Å, where Y had 3 O at 2.29 to 2.48 Å and 4 Se at 2.82 to 3.01 Å (of which 1 Se is now 3.33 Å away). At a charge of 0 the defect has the localised hole. 64% of its orbital is on one Se, with 12% on another Se nearby. The first Se's 3 bonds to Y, of 2.77 to 2.92 Å, lengthen by between 0.03 and 0.17 Å. The Se moves 0.41 Å out of the plane of those three.", "At a charge of 0 the defect can capture an electron from the conduction-band bottom, which frees 2.37 eV. The atoms then move, by 4.3 amu^½ Å in mass-weighted distance, and give 0.68 eV to phonons, so the emission peaks at 1.69 eV. Of that relaxation, 0.27 eV is the correction for the cell's size, mostly for the ions' polarisation beyond it. The motion and its forces are only those within the cell. By the forces that set off that motion, the phonons' mean energy is 32 meV, and so the Huang–Rhys factor is 21. That makes the band 0.35 eV wide at half its height in the cold, and 0.47 eV at 300 K. The two states' parabolas cross 1.1 eV up, which is the classical barrier to capture without light. Any error in HSE06's gap passes into these energies. Stiff modes rule the phonons' mean energy, so the Huang–Rhys factor is a lower bound. In our tests in GaN, this method's emission peaks were 0.15 to 0.9 eV too low.", "With the Fermi level at the valence-band top, the formation energy is 3.98 eV at a charge of +1. By these runs that charge is never stable, and in a larger cell the defect may not keep it.", "O₂ is taken as no richer than at 1000 K and 1 bar, and all else is at 0 K. With the Fermi level less than 0.48 eV below the conduction-band bottom its energy is below zero, so it would form until it had pushed the Fermi level back.", "Only the nearest neighbours are listed, so longer bonds may be left out. HSE06 often makes so wide a gap too narrow, by a few tenths of an eV or, in the widest, by over 2 eV, so levels may lie further from one edge or both than is given, and one just inside the true gap may be missed. The edges' error also passes into the formation energies of charged states, and of those with a shallow or localised carrier."]}, "run_times": {"this_property": ["Our DFT code, r²SCAN single point (10 atoms, 48 k-points): 8 s on 4 vCPUs (AMD EPYC).", "Our DFT code, HSE06 single point with band energies (10 atoms, 48 k-points, bands at 2 k-points): 8.1 min on 16 vCPUs (AMD EPYC).", "Our DFT code, r²SCAN single point with band energies (10 atoms, 105 k-points, bands at 4 k-points): 11 s on 4 vCPUs (AMD EPYC).", "Our DFT code, r²SCAN DFPT Γ-point phonons, permittivity and Born charges with their ground state (10 atoms, 48 k-points, further k-points of its own for the field's response): 30 s on 16 vCPUs (AMD EPYC).", "pydefect, finite-size charge corrections, 19 runs: 2 to 4 s each on 4 vCPUs, summing to 52 s.", "Its runs, timed or not, include those on the perfect crystal, and any on an element, but not those behind its hull of competing phases."]}}